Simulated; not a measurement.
{"formula": "K2InMoF6", "space_group": "Pmmn", "property": "lattice thermal conductivity", "of": {"temperature_K": 300}, "method": {"name": "harmonic phonons by finite displacements in r²SCAN+U+rVV10", "program": "Our DFT code for the forces and phonopy 4.13 for the interpolation, with our own scripts for the force constants and sums", "known_error": "In our tests of r²SCAN, 11 of 136 crystals with a measured structure had an imaginary mode, and in 7 crystals whose lowest mode was at 20i to 73i cm⁻¹, VASP's lay within 9 cm⁻¹ of it."}, "notes": ["Wavevectors q are in the reciprocal axes of the conventional cell.", "The remaining notes are on the crystal's structure and ground state.", "r²SCAN+U+rVV10 can choose the wrong magnetic order, or give one to a crystal that really has none."], "caution": "Some of these results are doubtful; see the notes after them.", "values": {"conductivity_W_per_m_K": null}, "structure": {"origin_choice": 2, "cell": {"a": 6.046, "b": 8.714, "c": 7.333}, "sites": [["K", "4e", 0.25, 0.0317, 0.2015], ["In", "2a", 0.25, 0.25, 0.7158], ["Mo", "2b", 0.25, 0.75, 0.8394], ["F", "4e", 0.25, 0.5132, 0.8474], ["F", "4f", 0.0001, 0.25, 0.3441], ["F", "4f", 0.5076, 0.25, 0.9567]], "relaxed_in": "r²SCAN+U+rVV10 (U = 2.7 eV on Mo)", "starting_structure": "a calculated one from the Alexandria database"}, "ground_state": {"method": "r²SCAN+U+rVV10", "program": "our DFT code", "energy_above_hull_meV_per_atom": 99, "magnetic_order": "ferromagnetic", "kind_of_order_is_decided_in_this_method": false}, "notes_on_the_results": {"notes": ["No conductivity was calculated, since the Boltzmann equation needs every phonon to be real.", "There are imaginary modes at 7 of the 8 wavevectors that were calculated. The lowest calculated mode is 68i cm⁻¹ at q = (0, 0, 1/2). It has 95% of its kinetic energy on F. F moves furthest. So the crystal would distort at 0 K, unless zero-point motion prevents it. Heat can make such a structure stable, which harmonic phonons can't show.", "The remaining notes are on the crystal's structure and ground state.", "The lowest calculated mixture of competing phases rests on the fitted energy of Mo, with which that metal's compounds are usually off by 0.1 eV for each of its atoms, and seldom by over 0.3. Alloys and other metal-rich compounds of Mo are left out in r²SCAN+U+rVV10, and one of them might lower the mixture.", "The magnetic order is undecided, since the lowest states are too close to rank with confidence.", "The gap depends on the order: in r²SCAN+U+rVV10 and on the same k-points, another state, with opposed spins and no net moment, has a gap that is 0.05 eV wider.", "The gap in r²SCAN+U+rVV10 may be too narrow, but a U on Mo or W can also open a gap in a crystal that is really a metal."]}, "run_times": {"this_property": ["Our DFT code, r²SCAN+U+rVV10 single point, 83 runs (spin-polarised): from 19 s (20 atoms, 64 k-points) to 2.7 min (40 atoms, 32 k-points) on 16 vCPUs, summing to 97 min.", "Our DFT code, PBEsol+U single point (20 atoms, 24 k-points, spin-polarised): 24 s on 4 vCPUs (Intel Xeon).", "Our DFT code, PBEsol+U relaxation, 2 runs (20 atoms, spin-polarised): 16 s (96 k-points, 2 steps) and 17 s (24 k-points, 8 steps) on 16 vCPUs (Intel Xeon).", "Our DFT code, PBEsol+U single point with band energies, 3 runs (20 atoms, 96 k-points, spin-polarised): from 21 s (bands at 13 k-points) to 26 s (bands at 21 k-points) on 16 vCPUs (Intel Xeon), summing to 71 s.", "Our DFT code, PBEsol+U DFPT permittivity and Born charges with their ground state (20 atoms, 24 k-points, further k-points of its own for the field's response, spin-polarised): 54 s on 16 vCPUs (Intel Xeon).", "phonopy, phonon spectrum and thermal properties from given force constants (20 atoms): 5 s on 4 vCPUs (AMD EPYC).", "phonopy, phonon density of states from given force constants (20 atoms): 3 s on 4 vCPUs (AMD EPYC).", "Together these used 27 vCPU-hours."]}}